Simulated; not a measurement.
{"formula": "Ca2RuH6", "space_group": "Fm-3m", "property": "Seebeck coefficient against doping and temperature", "of": {"carriers": "electrons"}, "method": {"name": "Boltzmann equation at a constant relaxation time, on r²SCAN's bands with spin–orbit coupling", "program": "The DFT code and BoltzTraP2 26.3.1", "known_error": "In our only tests with gaps over 1 eV in r²SCAN, on three oxides and TiCoSb, whose gaps reach 2.2 eV, it fell short of all 14 measured coefficients, typically by a third."}, "notes": ["BoltzTraP2 interpolated the bands from 69 k-points that symmetry leaves distinct, and misses further points near the edges by about 1 meV.", "Each mass is that of one parabolic band with as many electrons and the same conductivity or Seebeck coefficient.", "While one sign of carrier conducts, the coefficient depends on how the relaxation time changes with energy, and not on its length. The second set of values has scattering in proportion to the density of states, which in doped crystals missed measurements by more, nearly always falling short, and sometimes had the wrong sign.", "The highest power factor is sought among the dopings of 10¹⁷ to 10²¹ per cm³ that give the coefficient the carriers' own sign, and leave the Fermi level within 0.5 eV of the gap.", "Doping only moves the Fermi level in the static crystal's bands, which is crude at 10²¹ per cm³. Phonon drag and polarons are left out, and whether the crystal can be so doped or so heated isn't calculated.", "The remaining notes are on the crystal's structure and ground state.", "The gap in r²SCAN is typically 20 to 30% too narrow, by our tests."], "structure": {"cell": {"a": 7.186}, "sites": [["Ca", "8c", 0.25, 0.25, 0.25], ["Ru", "4a", 0, 0, 0], ["H", "24e", 0.237, 0, 0]], "relaxed_in": "r²SCAN", "starting_structure": "a calculated one from the Materials Project"}, "values": {"net_doping_per_cm3": [1e+18, 1e+19, 1e+20, 1e+21], "seebeck_coefficient_microvolt_per_K": {"300 K": [-542, -345, -162, -46], "600 K": [-634, -436, -243, -87], "900 K": [-688, -490, -295, -122]}, "seebeck_coefficient_with_scattering_by_density_of_states_microvolt_per_K": {"300 K": [-490, -295, -121, -22], "600 K": [-581, -383, -193, -47], "900 K": [-632, -434, -239, -71]}, "conductivity_over_relaxation_time_1e18_per_ohm_m_s": {"300 K": [0.039, 0.39, 3.8, 34], "600 K": [0.037, 0.37, 3.6, 33], "900 K": [0.035, 0.35, 3.4, 31]}, "fermi_level_above_the_conduction_band_bottom_eV": {"300 K": [-0.1, -0.04, 0.04, 0.23], "600 K": [-0.25, -0.13, 0.0, 0.22], "900 K": [-0.43, -0.25, -0.06, 0.19]}, "conductivity_mass_in_electron_masses": {"300 K": [0.72, 0.72, 0.74, 0.84], "600 K": [0.76, 0.76, 0.77, 0.86], "900 K": [0.81, 0.81, 0.82, 0.91]}, "seebeck_mass_in_electron_masses": {"300 K": [1.5, 1.5, 1.5, 1.5], "600 K": [1.5, 1.5, 1.5, 1.5], "900 K": [1.5, 1.5, 1.5, 1.5]}, "highest_power_factor_over_relaxation_time_1e10_W_per_m_K2_s": {"300 K": 10, "600 K": 28, "900 K": 47}, "doping_at_that_power_factor_per_cm3": {"300 K": 2e+20, "600 K": 4e+20, "900 K": 7e+20}, "seebeck_coefficient_at_that_power_factor_microvolt_per_K": {"300 K": -131, "600 K": -136, "900 K": -147}, "gap_of_these_bands_eV": 2.78}, "ground_state": {"method": "r²SCAN", "program": "dft", "energy_above_hull_meV_per_atom": 0, "magnetic_order": "none"}, "notes_on_the_results": {"notes": ["The bands have a gap of 2.78 eV, against a gap of 2.83 eV without spin–orbit coupling.", "Within 0.3 eV of their bottom, the conduction bands have minima at X (3 valleys). Valleys with a barrier of under 15 meV between them count as one."]}, "run_times": {"this_property": ["r²SCAN+SOC single point with band energies, 2 runs (9 atoms, 5×5×5 k-mesh): 8 s (bands at 18 k-points) and 14 s (bands at 22 k-points) on 4 vCPUs.", "r²SCAN+SOC single point with band energies (9 atoms, 5×5×5 k-mesh, bands at 53 k-points): 6 s on 16 vCPUs (AMD EPYC).", "BoltzTraP2, band interpolation and Boltzmann transport (9 atoms, 4 bands, 69 irreducible k-points): 5 s on 4 vCPUs (AMD EPYC).", "BoltzTraP2, band interpolation and search for valleys (9 atoms, 4 bands, 69 irreducible k-points): 3 s on 4 vCPUs (AMD EPYC).", "Together these used 3.6 vCPU-minutes."]}}